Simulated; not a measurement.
{"formula": "Pt3Ge", "space_group": "I4/mcm", "property": "relaxed structure and formation energy", "method": {"name": "r²SCAN", "program": "our DFT code", "known_error": "On alloys and other crystals with few anions or none in our tests, it missed measured formation enthalpies by 0.05 eV per atom and volumes by 1.5% on average."}, "notes": ["A learned potential took the relaxation's first steps, and DFT finished it. No distortion of lower symmetry was looked for, except any that an order of spins or orbitals brings, so the crystal may be unstable against one.", "The hull is built from a list of measured and predicted phases of these elements, in the same method. Most of those were relaxed by a learned potential and then loosely by DFT, which in a few left the potential's cell as it was.", "In our tests the cohesive energies of 22 transition metals missed by 0.4 eV per atom on average, and a compound carries its elements' errors in proportion.", "The states at the Fermi level are averaged over about 0.1 eV.", "A label such as Pt1 counts that element's sites, in the structure's order.", "The formation energy is relative to fcc Pt and diamond Ge.", "A real form can lie above another if it is made at high pressure or temperature. DFT can also misrank two forms, as r²SCAN puts rutile above anatase, and hcp Co above bcc."], "values": {"formation_energy_eV_per_atom": -0.307, "energy_above_hull_meV_per_atom": 13, "cohesive_energy_eV_per_atom": 5.54, "band_gap_eV": 0.0, "states_at_fermi_level_per_eV_per_atom": 0.17, "unenhanced_sommerfeld_coefficient_mJ_per_K2_per_mol_of_atoms": 0.4, "density_g_per_cm3": 17.88, "volume_Å3_per_atom": 15.27, "magnetic_order": "none", "formation_energy_with_spin_orbit_eV_per_atom": -0.274, "band_gap_with_spin_orbit_eV": 0.0, "states_at_fermi_level_with_spin_orbit_per_eV_per_atom": null, "dimensions_of_bonding": 3, "is_polar": false, "nearest_neighbours_Å": {"Pt–Ge": 2.5}, "neighbours": {"Pt1": "4 Ge at 2.77 Å and 8 Pt at 2.83 Å [distorted cuboctahedron]", "Pt2": "4 Ge (2 at 2.50 and 2 at 3.13 Å, the nearest two 106° apart) and 9 Pt (4 at 2.83, 4 at 2.84 and 1 at 2.99 Å)", "Ge": "12 Pt (4 at 2.50, 4 at 2.77 and 4 at 3.13 Å) [distorted cuboctahedron]"}, "shortest_distances_of_other_pairs_Å": {"Ge–Ge": 3.91}, "lowest_mixture_of_other_formulas": [{"formula": "Pt2Ge", "space_group": "I4/mmm", "share_of_atoms": 0.75, "formation_energy_eV_per_atom": -0.428, "structure_is_by_analogy": true}, {"formula": "Pt", "share_of_atoms": 0.25}], "energy_above_that_mixture_meV_per_atom": 13}, "structure": {"cell": {"a": 5.531, "c": 7.989}, "sites": [["Pt", "4a", 0, 0, 0.25], ["Pt", "8h", 0.1914, 0.6914, 0], ["Ge", "4b", 0, 0.5, 0.25]], "relaxed_in": "r²SCAN", "before_relaxation": {"source": "a calculated one from the Materials Project", "space_group": "I4/mcm", "cell": {"a": 5.535, "c": 7.991}, "sites": [["Pt", "4a", 0, 0, 0.25], ["Pt", "8h", 0.1916, 0.6916, 0], ["Ge", "4b", 0, 0.5, 0.25]]}}, "notes_on_the_results": {"notes": ["The values with spin–orbit coupling rest on a further run, with no atom moved. All the others leave it out. In our tests on six compounds, our DFT code and VASP differed by 0.01 eV per atom on average in the coupling's effect on the formation energy. The states vary steeply with energy near the Fermi level, so their average can be far from the density at that level itself.", "Another structure of this formula, one built by analogy with a form of Pt₃Si, in space group C2/m, lies 11 meV per atom below the crystal. That structure has a formation energy of −0.318 eV per atom and 15.4 Å³ per atom, and is listed with 8 atoms in its primitive cell. On its own mesh of k-points, that structure's gap is zero in r²SCAN.", "The relaxed crystal is itself among the listed phases, one from the Materials Project, and the Materials Project or the COD lists a sample in its space group.", "No lower state came from starting with parallel spins.", "It has no gap, as the valence and conduction bands overlap, by at least 0.47 eV.", "With spin–orbit coupling it has no gap, as the valence and conduction bands overlap by at least 0.26 eV. Without it there is none, as they overlap by at least 0.47 eV. The two overlaps come from different k-points, so a change in them needn't all be the coupling's."]}, "run_times": {"relaxation_and_ground_state": ["Our DFT code, r²SCAN single point, 5 runs (8 atoms): from 11 s (7×7×7 k-mesh, light settings) to 56 s (7×7×7 k-mesh, spin-polarised, light settings) on 4 vCPUs (AMD EPYC), summing to 2.4 min.", "Our DFT code, r²SCAN relaxation (8 atoms, 7×7×7 k-mesh, 6 steps): 76 s on 4 vCPUs (AMD EPYC).", "Our DFT code, r²SCAN single point with band energies, 3 runs (8 atoms, 7×7×7 k-mesh): from 8 s (bands at 13 k-points) to 36 s (bands at 163 k-points) on 4 vCPUs (AMD EPYC), summing to 55 s.", "Our DFT code, r²SCAN single point with band energies (8 atoms, 7×7×7 k-mesh, bands at 572 k-points): 13 s on 16 vCPUs (AMD EPYC).", "Our DFT code, r²SCAN single point with density of states (8 atoms, 6×6×6 k-mesh, 12×12×12 k-mesh for the density of states): 22 s on 4 vCPUs (AMD EPYC).", "Our DFT code, r²SCAN+SOC single point with density of states (8 atoms, 6×6×6 k-mesh, 12×12×12 k-mesh for the density of states): 63 s on 16 vCPUs (AMD EPYC).", "Our DFT code, r²SCAN+SOC single point with band energies (8 atoms, 6×6×6 k-mesh, bands at 10 k-points): 30 s on 16 vCPUs (AMD EPYC).", "Together these used 48 vCPU-minutes."]}}